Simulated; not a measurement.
{"formula": "CuIn2PSe2", "space_group": "I-4m2", "property": "vacancy", "of": {"defect": "Se vacancy", "charge": 0}, "method": {"name": "r²SCAN+rVV10 supercell, relaxed in a fixed cell", "program": "dft", "known_error": "In 25 pure metals the vacancy's energy was 0.3 eV from the measured one on average and up to 1.1 eV off, and five vacancies other than O's in compounds with a gap were 0.2 to 1.1 eV too low; no alloy or metallic compound was checked, and of magnetic compounds only two oxides, whose O vacancies were 0.3 and 0.9 eV too high."}, "notes": ["It is in a supercell of 60 atoms that repeats every 10.9 Å.", "In the compound the chemical potential of Se is at most its element's, and wherever it is lower, the vacancy costs less by as much.", "Only the neutral defect was calculated, though in a crystal with a gap a charged one may cost less.", "The remaining notes are on the crystal's structure and ground state.", "r²SCAN+rVV10 puts Cu's and Ag's filled d levels too high, so such a compound's gap is typically 0.6 to 1.1 eV too narrow, and can close."], "values": {"formation_energy_with_its_atom_put_in_its_element_eV": 2.5, "the_same_with_no_atom_moved_eV": 3.59, "element_as": "trigonal Se (space group P3_121)", "change_of_net_moment_muB": 0.0}, "structure": {"cell": {"a": 4.131, "c": 17.335}, "sites": [["Cu", "2a", 0, 0, 0], ["In", "4e", 0, 0, 0.3352], ["P", "2c", 0, 0.5, 0.25], ["Se", "4f", 0, 0.5, 0.5722]], "relaxed_in": "r²SCAN+rVV10", "starting_structure": "a calculated one, made by putting other elements into a structure from the Materials Project or the Crystallography Open Database and relaxing it with the learned potential PET-OMat"}, "ground_state": {"method": "r²SCAN+rVV10", "program": "dft", "energy_above_hull_meV_per_atom": 12, "magnetic_order": "none"}, "notes_on_the_results": {"notes": ["Relaxing moves the nearest atoms: 2 Cu by 0.55 Å outwards; 2 In by 0.52 Å inwards. The only distance that shortens by 0.4 Å or more, to under 3.6 Å, is In–In, from 4.13 to 3.04 Å.", "The crystal's gap in r²SCAN+rVV10 is 0.12 eV, and the vacancy leaves no level deep in it, and no free electrons or holes. Its filled levels lie in the valence band or near it, so any electrons that it frees lie that low, which doesn't rule out a deep donor.", "A learned potential (PET-OMat) gave DFT its first guess. It also pushed the atoms around this vacancy to look for other minima, and the lowest that it reached in that way led DFT to a higher form. From the undistorted crystal, DFT reached the same energy. Also relaxed: the same site from a pushed guess, 0.21 eV higher (its largest move is Cu's 0.71 Å and its shortest new contact is Cu–In at 2.91 Å)."]}, "run_times": {"this_property": ["The learned potential PET-OMat, relaxations of a supercell with a vacancy (59 atoms, 1 defect position): 38 s on 16 vCPUs (AMD EPYC).", "r²SCAN+rVV10 relaxation in a fixed cell, 4 runs (8 k-points): from 28 s (60 atoms, 5 steps) to 1.7 min (59 atoms, 6 steps) on 16 vCPUs, summing to 4.4 min.", "r²SCAN+rVV10 single point, 8 runs (59 atoms): from 31 s (8 k-points, spin-polarised) to 2.7 min (30 k-points) on 16 vCPUs, summing to 11 min.", "r²SCAN+rVV10 single point, 2 runs (6 atoms): 10 s (80 k-points) and 40 s (300 k-points) on 4 vCPUs (Intel Xeon).", "Together these used 4.3 vCPU-hours.", "Its runs, timed or not, include those on the perfect crystal, but not any shared ones behind its element's energy."]}}